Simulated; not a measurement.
{"formula": "MnFe6Si", "space_group": "Cmmm", "property": "orbital make-up of the electronic states", "method": {"name": "r²SCAN, with Löwdin's projections of the states", "program": "our DFT code", "known_error": "In our tests on 61 crystals, our DFT code and VASP agreed within 0.05 eV on a centre and 1 point on a share nine times in ten, but another choice of orbitals often changes a share by 10 to 60% of itself, and typically moves a centre by 0.1 eV, or by 0.3 for an early metal's d and 0.7 for a metal's p."}, "notes": ["Our DFT code projects the states on free atoms' orbitals, made orthogonal by Löwdin's method, and our own script averages over energy, so counts and shares are approximate.", "A shell's centre is the mean energy of the middle 80% of its filled states, over all its element's atoms, and its marks are the means around their 10% and 90% points. Its count includes its share of the bonds, so a formally empty shell has one too.", "Energies are from the Fermi level, and states are counted down to −12 eV, or −17 for Si 3p. A shell may have gaps between its marks, so its centre is a mean and needn't be a level. Weight in a distant band can pull a mark far out, and the centre too.", "Densities of states are of both spins, and are converged to about 5%, except beside narrow peaks and in dips. Those at the Fermi level are averaged over about 0.1 eV, so beside a steep edge they take in its tail.", "The rest of the states lies in shells that aren't named, such as most elements' outer s, or in no orbital, as between the atoms. Most metals' empty p shells aren't projected on, so their neighbours' counts and shares take in part of that weight.", "The remaining notes are on the crystal's structure and ground state.", "r²SCAN puts the magnetic metals Cr, Fe and Co too low in energy beside many of their compounds, so one that has been made can seem unstable, most of all where that element is among its competing phases.", "r²SCAN can give a metal moments that are too large, or that the real one lacks, and can choose the wrong order."], "values": {"filled_shells": {"Mn 3d": {"electrons_per_atom": 5.5, "centre_eV": -3.82, "lower_mark_eV": -5.1, "upper_mark_eV": -1.5}, "Fe 3d": {"electrons_per_atom": 6.8, "centre_eV": -2.71, "lower_mark_eV": -4.8, "upper_mark_eV": -0.8}, "Si 3p": {"electrons_per_atom": 3.3, "centre_eV": -4.84, "lower_mark_eV": -7.1, "upper_mark_eV": -1.7}}, "states_at_the_fermi_level_per_eV_per_atom": 0.53, "mean_states_per_eV_per_atom_in_ranges_from_the_fermi_level": {"−1.5 to 0 eV": 0.88, "−0.3 to 0 eV": 0.5, "0 to 0.3 eV": 0.58, "0 to 1.5 eV": 0.96}, "shares_at_the_fermi_level_percent": {"Fe 3d": 77, "Si 3p": 8, "Mn 3d": 6, "the rest": 10}, "states_at_the_fermi_level_per_eV_per_atom_of_its_element": {"Mn 3d": 0.24, "Fe 3d": 0.54, "Si 3p": 0.34}}, "structure": {"cell": {"a": 7.136, "b": 10.218, "c": 10.198}, "sites": [["Mn", "4i", 0, 0.2441, 0], ["Mn", "4k", 0, 0, 0.248], ["Fe", "2a", 0, 0, 0], ["Fe", "2b", 0.5, 0, 0], ["Fe", "2c", 0.5, 0, 0.5], ["Fe", "2d", 0, 0, 0.5], ["Fe", "8n", 0, 0.2497, 0.253], ["Fe", "16r", 0.2442, 0.3757, 0.1268], ["Fe", "16r", 0.2462, 0.3748, 0.3762], ["Si", "4j", 0, 0.2448, 0.5], ["Si", "4l", 0, 0.5, 0.2491]], "relaxed_in": "r²SCAN", "starting_structure": "a calculated one from the Alexandria database"}, "ground_state": {"method": "r²SCAN", "program": "our DFT code", "energy_above_hull_meV_per_atom": 84, "magnetic_order": "ferrimagnetic"}, "notes_on_the_results": {"notes": ["Within 1.5 eV of the Fermi level the density of states, per eV and atom and averaged over about 0.1 eV, is highest (1.49) at +1.15 eV. Within 1.5 eV of the Fermi level it is lowest (0.50) at −0.10 eV."]}, "run_times": {"this_property": ["Our DFT code, r²SCAN single point with density of states (32 atoms, 144 k-points, 847-point k-mesh for the density of states, spin-polarised): 5.9 min on 16 vCPUs (AMD EPYC)."]}}